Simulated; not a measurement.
{"formula": "K2PbRh2O6", "space_group": "C2/m", "property": "spin–orbit splittings at the band edges", "method": {"name": "r²SCAN with spin–orbit coupling", "program": "dft", "known_error": "In our tests on 11 semiconductors with no atom heavier than tellurium, r²SCAN's split-off energies were typically 5% under the measured ones (in Carrier and Wei, arXiv:cond-mat/0403409), while its gaps are usually too narrow, and its spin splittings have had only one test against measurement (Sakano et al., arXiv:1205.3005)."}, "notes": ["The bands, and so the gap, were made self-consistent with spin–orbit coupling, with no atom moved.", "The crystal has an inversion, which with time reversal keeps every level twofold, so no band's spins are split.", "Coordinates of k are in the reciprocal axes of the conventional cell.", "The remaining notes are on the crystal's structure and ground state.", "In our tests on compounds of Rh, Ir, Pd, Pt or Au with oxygen or a halogen, the gap in r²SCAN was typically 30 to 50% narrower than HSE06's, which may itself be too wide."], "structure": {"cell": {"a": 5.504, "b": 9.68, "c": 6.372, "beta": 107.77}, "sites": [["K", "4g", 0, 0.1678, 0], ["Pb", "2c", 0, 0, 0.5], ["Rh", "4h", 0, 0.3337, 0.5], ["O", "4i", 0.2964, 0, 0.3275], ["O", "8j", 0.235, 0.1791, 0.67]], "relaxed_in": "r²SCAN", "starting_structure": "a guess, made by putting other elements into another crystal's structure, and relaxing or resizing it with learned potentials"}, "values": {"r²SCAN_gap_without_the_coupling_eV": 1.39, "r²SCAN_gap_with_the_coupling_eV": 1.35, "valence_top_at": "zone-boundary point k = (0, 1, 0)", "conduction_bottom_at": "Γ", "valence_spin_splitting_meV": 0, "valence_spin_splitting_coefficient_α_eV_Å": 0, "conduction_spin_splitting_meV": 0, "conduction_spin_splitting_coefficient_α_eV_Å": 0}, "ground_state": {"method": "r²SCAN", "program": "dft", "energy_above_hull_meV_per_atom": 0, "magnetic_order": "none"}, "notes_on_the_results": {"notes": ["Without the coupling, neither edge is a threefold level that lies clear of the other bands, so no split-off energy is given."]}, "run_times": {"this_property": ["r²SCAN+SOC single point with band energies (11 atoms, 4×4×4 k-mesh, with a search for the band edges over many further k-points): 12 s on 16 vCPUs (AMD EPYC)."]}}